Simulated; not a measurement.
{"formula": "Zr3ZnC", "space_group": "Cmmm", "property": "orbital make-up of the electronic states", "method": {"name": "r²SCAN, with Löwdin's projections of the states", "program": "our DFT code", "known_error": "In our tests on 61 crystals, our DFT code and VASP agreed within 0.05 eV on a centre and 1 point on a share nine times in ten, but another choice of orbitals often changes a share by 10 to 60% of itself, and typically moves a centre by 0.1 eV, or by 0.3 for an early metal's d and 0.7 for a metal's p."}, "notes": ["Our DFT code projects the states on free atoms' orbitals, made orthogonal by Löwdin's method, and our own script averages over energy, so counts and shares are approximate.", "A shell's centre is the mean energy of the middle 80% of its filled states, over all its element's atoms, and its marks are the means around their 10% and 90% points. Its count includes its share of the bonds, so a formally empty shell has one too.", "In our tests against measurement (in arXiv:1505.05245 and arXiv:2007.11150), r²SCAN put the d states of Zn and Cd 1.6 to 3.2 eV too high.", "Energies are from the Fermi level, and states are counted down to −17 eV. A shell may have gaps between its marks, so its centre is a mean and needn't be a level. Weight in a distant band can pull a mark far out, and the centre too.", "Densities of states are of both spins, and are converged to about 5%, except beside narrow peaks and in dips. Those at the Fermi level are averaged over about 0.1 eV, so beside a steep edge they take in its tail.", "The rest of the states lies in shells that aren't named, such as most elements' outer s, or in no orbital, as between the atoms. Most metals' empty p shells aren't projected on, so their neighbours' counts and shares take in part of that weight."], "caution": "The crystal's structure or ground state is in some doubt; see the notes after the results.", "values": {"filled_shells": {"Zr 4d": {"electrons_per_atom": 3.1, "centre_eV": -1.82, "lower_mark_eV": -5.5, "upper_mark_eV": -0.3}, "Zn 3d": {"electrons_per_atom": 9.9, "centre_eV": -6.99, "lower_mark_eV": -7.1, "upper_mark_eV": -6.9}, "C 2p": {"electrons_per_atom": 3.3, "centre_eV": -3.15, "lower_mark_eV": -4.2, "upper_mark_eV": -1.8}}, "states_at_the_fermi_level_per_eV_per_atom": 0.54, "mean_states_per_eV_per_atom_in_ranges_from_the_fermi_level": {"−1.5 to 0 eV": 0.86, "−0.3 to 0 eV": 0.6, "0 to 0.3 eV": 0.42, "0 to 1.5 eV": 0.58}, "shares_at_the_fermi_level_percent": {"Zr 4d": 82, "C 2p": 3, "the rest": 15}, "states_at_the_fermi_level_per_eV_per_atom_of_its_element": {"Zr 4d": 0.73, "Zn 3d": 0.013, "C 2p": 0.072}}, "structure": {"cell": {"a": 8.91, "b": 12.206, "c": 3.352}, "sites": [["Zr", "4i", 0, 0.3049, 0], ["Zr", "8q", 0.194, 0.1312, 0.5], ["Zn", "2a", 0, 0, 0], ["Zn", "2c", 0.5, 0, 0.5], ["C", "4e", 0.25, 0.25, 0]], "relaxed_in": "r²SCAN", "starting_structure": "a calculated one from the Alexandria database"}, "ground_state": {"method": "r²SCAN", "program": "our DFT code", "energy_above_hull_meV_per_atom": 82, "magnetic_order": "none"}, "notes_on_the_results": {"notes": ["Within 1.5 eV of the Fermi level the density of states, per eV and atom and averaged over about 0.1 eV, is highest (1.09) at −0.50 eV. It stays above half of that from −1.73 to −0.03 eV, which reaches beyond those 1.5 eV. Within 1.5 eV of the Fermi level it is lowest (0.37) at +0.70 eV.", "The remaining notes are on the crystal's structure and ground state.", "The crystal lies 82 meV per atom above another structure of this formula, one from Alexandria in space group Cmcm."]}, "run_times": {"this_property": ["Our DFT code, r²SCAN single point with density of states (10 atoms, 275 k-points, 1,620-point k-mesh for the density of states): 22 s on 16 vCPUs (Intel Xeon)."]}}